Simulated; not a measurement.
{"material": "amorphous SiO₂/largely crystalline HfO₂ with an oxide layer of 75% Sr and 25% Mo", "family": "dipole layers between amorphous silica and largely crystalline hafnia", "design": {"dopant": "Sr", "codopant": "Mo", "share": 25}, "added_cations_1e14_per_cm2": {"Mo": 1.81, "Sr": 5.44}, "method": "Learned potentials made this structure. NEP89 quenched the two films, and PET-MAD relaxed them, and then, with every mass set to 25 u, melted the middle of the stack at 5000 K, held it at 3200 K for 4.5 ps, cooled it to 1400 K in 9 ps and then to 100 K, and relaxed it. r²SCAN at 500 eV (PAW, Γ point, dipole correction) then relaxed it for up to 12 steps, towards 0.12 eV/Å. Atoms tagged 0 stayed where the potentials put them, and those tagged 2 moved as one body. The undoped stacks' and crystalline oxides' values were calculated beforehand in the DFT code, with the same PAW files. A threshold shift is the vacuum step of a blank, which is the same stack with a layer of HfO₂, less this stack's.", "check_against_measurements": "This method missed its check: for six elements, differences between mean shifts were 0.32 V off, where 0.25 was allowed and predicting no change gives 0.44. That supports a large change's direction, and not its size. The other quantities are unchecked. No measured shift was compared for Mo. Measured with Sr alone, in other stacks: the most negative of five caps of unknown dose (Kirsch et al., Applied Physics Letters, 2008), whose shifts were 0.25 to 0.6 V in size (Sivasubramani et al., VLSI Symposium 2007).", "limits": "There is no silicon channel, gate metal or fixed charge, and the layer was put at the interface by hand. The potentials have no explicit long-range electrostatics. PET-MAD's energies favour large dipoles more than r²SCAN's do, so it probably exaggerates differences between layers. The slab's free faces can set its gap. The melt's height is fixed by an assumed volume for each oxide, which the added thickness mostly repeats.", "note": "This is one small glass. Its step scatters from glass to glass by 0.6 to 1.2 V, depending on the layer, so only the mean of many is a prediction. A state's shares are as the DFT code divides it among the atoms, and another division would give other shares.", "zero_of_the_shifts": "The blank only adds HfO₂ to HfO₂, which should shift nothing, yet its vacuum step lies 0.26 ± 0.05 V from that of the stack with no layer, for an unknown cause. So the zero of these shifts is unsure by about that much, and those from the blank were mostly more negative than the measured ones.", "threshold_shift_of_all_cells_V": {"mean": -0.851, "standard_error": 0.081, "cells": 127, "mean_from_the_stack_with_no_layer": -0.588}, "r2SCAN": {"vacuum_step_hafnia_less_silica_eV": -1.134, "slab_gap_eV": 2.31, "highest_filled_state_shares": {"O": 0.94, "Si": 0.05, "Hf": 0.0, "Mo": 0.0, "Sr": 0.01}, "lowest_empty_state_shares": {"O": 0.39, "Si": 0.0, "Hf": 0.03, "Mo": 0.57, "Sr": 0.01}, "threshold_shift_V": -0.255, "largest_force_left_eV_per_angstrom": 0.078, "dopants": {"Mo": {"effective_coordination_number": 4.22, "oxygen_bond_angstrom": 1.826, "share_of_its_oxygens_on_Si": 0.0, "share_of_its_oxygens_on_Hf": 0.78}, "Sr": {"effective_coordination_number": 5.61, "oxygen_bond_angstrom": 2.565, "share_of_its_oxygens_on_Si": 0.48, "share_of_its_oxygens_on_Hf": 0.59}}, "Si_O_Si_bridges": 44, "oxygens_on_one_Si": 9, "O_O_bonds": 0}, "structure_from_the_learned_potentials": {"cell_angstrom": [10.5, 10.5, 29.0], "elements": "O O O Si O O Si Si O O O O O O Si O O Si Si O O O Si O O Si Si Si Si O O O Si Si O O O O O O O O O Si O Si O O O O O O Si Si Si O Si O Si O Si O O Si O Si Si O O O O O O O Hf O O O Hf O O O Hf O O O O Hf Hf Hf O Hf Hf Hf O Hf Hf O Hf O Hf Hf O O O Hf Hf O O O O O Hf O O O Hf O O O Hf Hf O Hf O Hf Hf O O O O O O O O O Hf O O O O O O O Mo Sr O O O O O O Sr O O Sr O O Sr Sr Mo O O Sr", "tags": "00101011101100111000011000001111010101111000110011001100011111110000110021212221121112122211212111211121221221111212221222212111111222112222121211111111111111111111", "positions_angstrom": [[1.993, 1.491, 8.599], [4.124, 2.274, 7.202], [2.246, 8.377, 12.123], [9.264, 4.665, 5.677], [8.604, 8.713, 9.629], [5.684, 2.677, 5.17], [4.692, 9.814, 9.257], [3.912, 3.965, 10.878], [8.11, 0.635, 10.1], [8.797, 4.752, 7.232], [7.224, 9.312, 11.81], [0.881, 5.707, 9.423], [2.145, 7.383, 7.662], [10.11, 0.345, 8.354], [6.619, 5.341, 10.483], [1.393, 0.106, 10.983], [3.645, 3.514, 9.369], [0.971, 0.713, 7.591], [4.201, 2.12, 5.596], [4.209, 0.537, 5.234], [8.827, 8.846, 5.687], [4.416, 2.722, 11.782], [8.723, 10.201, 8.937], [0.707, 1.694, 6.308], [6.186, 9.282, 5.666], [2.077, 8.446, 6.429], [9.853, 7.606, 5.997], [4.667, 9.713, 6.055], [4.926, 1.127, 11.701], [2.884, 6.426, 13.636], [7.665, 4.488, 11.408], [6.768, 4.792, 8.948], [0.854, 7.152, 8.626], [8.867, 3.474, 10.981], [7.365, 2.613, 7.301], [5.077, 5.1, 10.952], [4.688, 10.034, 7.643], [3.346, 9.12, 9.815], [0.652, 6.281, 12.036], [0.918, 8.245, 9.812], [4.045, 0.294, 12.709], [10.065, 7.369, 7.623], [2.804, 2.816, 5.023], [7.881, 3.848, 8.219], [4.912, 0.69, 10.119], [7.995, 0.566, 11.752], [1.689, 9.894, 7.034], [1.978, 3.761, 7.3], [10.419, 3.965, 11.242], [7.068, 6.856, 10.721], [3.549, 8.567, 5.754], [7.71, 10.076, 7.69], [1.593, 7.171, 12.994], [0.999, 5.143, 10.941], [2.926, 2.761, 8.169], [8.186, 3.61, 5.004], [1.425, 3.113, 5.915], [5.912, 8.8, 9.538], [9.703, 0.641, 15.819], [1.502, 4.988, 19.733], [7.2, 8.447, 10.439], [8.75, 2.202, 11.915], [6.502, 1.229, 12.237], [1.955, 9.194, 10.664], [9.304, 6.249, 5.261], [7.235, 2.443, 5.679], [7.643, 9.903, 6.08], [7.726, 0.898, 5.388], [8.809, 3.247, 9.387], [2.46, 4.54, 11.359], [0.268, 4.088, 5.344], [0.856, 7.983, 5.446], [8.292, 4.819, 23.943], [2.294, 6.485, 16.668], [1.747, 3.066, 23.567], [5.237, 9.953, 17.997], [8.289, 1.32, 23.939], [0.276, 10.068, 22.182], [9.662, 8.317, 22.468], [2.048, 1.23, 19.4], [4.974, 8.189, 20.334], [0.274, 3.069, 22.18], [6.525, 10.297, 16.373], [7.392, 8.6, 19.829], [7.108, 1.193, 19.91], [2.999, 10.074, 21.984], [7.913, 10.197, 17.879], [1.748, 10.067, 23.569], [1.748, 6.566, 23.563], [6.999, 6.567, 23.571], [8.171, 0.528, 15.261], [1.145, 8.127, 16.172], [4.414, 8.319, 22.466], [1.068, 10.212, 20.086], [3.042, 8.319, 23.935], [5.864, 10.063, 19.874], [6.568, 6.724, 20.209], [6.154, 6.289, 18.29], [6.995, 3.067, 23.568], [0.437, 1.491, 15.087], [5.81, 2.934, 19.875], [7.892, 5.106, 17.881], [0.599, 1.318, 23.995], [4.818, 6.506, 15.63], [3.042, 4.817, 23.934], [9.662, 1.317, 22.468], [8.816, 1.275, 18.882], [5.851, 8.321, 23.996], [5.524, 3.066, 22.178], [9.108, 3.398, 14.865], [5.378, 1.072, 15.56], [7.532, 3.312, 18.665], [2.28, 3.208, 19.123], [3.001, 6.569, 21.98], [6.267, 8.643, 15.35], [5.527, 6.569, 22.181], [4.409, 1.317, 22.468], [0.601, 4.82, 23.993], [2.111, 8.454, 19.562], [8.25, 10.068, 21.984], [6.997, 10.068, 23.568], [9.66, 4.818, 22.468], [8.292, 8.317, 23.941], [3.053, 5.256, 15.264], [0.601, 8.315, 23.994], [0.919, 6.9, 19.715], [8.922, 8.444, 18.516], [9.229, 10.498, 12.64], [0.148, 7.419, 17.924], [1.173, 4.321, 14.924], [8.543, 6.279, 19.344], [8.249, 6.568, 21.985], [0.276, 6.567, 22.174], [5.85, 4.817, 23.992], [1.592, 3.114, 17.293], [10.025, 1.305, 20.418], [4.413, 4.817, 22.464], [5.848, 1.317, 23.994], [2.995, 3.063, 21.981], [3.041, 1.319, 23.944], [4.2, 3.247, 18.722], [8.246, 3.071, 21.984], [10.208, 10.084, 18.645], [5.528, 10.068, 22.175], [6.638, 6.646, 15.599], [6.337, 2.862, 14.309], [8.067, 7.249, 16.707], [0.663, 7.689, 14.234], [2.702, 9.245, 16.053], [6.968, 4.882, 16.024], [4.07, 3.646, 15.157], [10.156, 9.586, 15.989], [4.054, 7.773, 17.927], [9.593, 1.787, 17.054], [5.684, 4.842, 20.513], [8.717, 8.65, 13.841], [10.046, 8.268, 20.385], [4.714, 1.233, 20.417], [4.172, 8.851, 13.918], [3.149, 1.452, 16.255], [10.464, 3.442, 15.927], [9.759, 4.571, 17.147], [7.172, 6.583, 13.967], [0.59, 1.542, 12.511]]}, "structure_after_r2SCAN": {"cell_angstrom": [10.5, 10.5, 29.0], "elements": "O O O Si O O Si Si O O O O O O Si O O Si Si O O O Si O O Si Si Si Si O O O Si Si O O O O O O O O O Si O Si O O O O O O Si Si Si O Si O Si O Si O O Si O Si Si O O O O O O O Hf O O O Hf O O O Hf O O O O Hf Hf Hf O Hf Hf Hf O Hf Hf O Hf O Hf Hf O O O Hf Hf O O O O O Hf O O O Hf O O O Hf Hf O Hf O Hf Hf O O O O O O O O O Hf O O O O O O O Mo Sr O O O O O O Sr O O Sr O O Sr Sr Mo O O Sr", "tags": "00101011101100111000011000001111010101111000110011001100011111110000110021212221121112122211212111211121221221111212221222212111111222112222121211111111111111111111", "positions_angstrom": [[1.993, 1.491, 8.599], [4.124, 2.274, 7.202], [2.486, 8.346, 12.006], [9.264, 4.665, 5.677], [8.621, 8.733, 9.649], [5.684, 2.677, 5.17], [4.718, 9.782, 9.243], [3.917, 3.928, 10.85], [8.047, 0.669, 10.035], [8.797, 4.752, 7.232], [7.168, 9.313, 11.793], [0.876, 5.706, 9.414], [2.145, 7.383, 7.662], [10.11, 0.345, 8.354], [6.587, 5.334, 10.473], [1.554, 0.094, 10.997], [3.696, 3.517, 9.327], [0.971, 0.713, 7.591], [4.201, 2.12, 5.596], [4.209, 0.537, 5.234], [8.827, 8.846, 5.687], [4.401, 2.678, 11.73], [8.719, 10.212, 8.928], [0.707, 1.694, 6.308], [6.186, 9.282, 5.666], [2.077, 8.446, 6.429], [9.853, 7.606, 5.997], [4.667, 9.713, 6.055], [4.964, 1.125, 11.772], [3.342, 6.379, 13.369], [7.605, 4.466, 11.418], [6.764, 4.789, 8.943], [0.854, 7.152, 8.626], [8.841, 3.497, 10.987], [7.365, 2.613, 7.301], [5.046, 5.102, 10.936], [4.688, 10.034, 7.643], [3.361, 9.055, 9.682], [0.869, 6.294, 12.034], [0.922, 8.252, 9.813], [4.198, 0.354, 12.936], [10.065, 7.369, 7.623], [2.804, 2.816, 5.023], [7.881, 3.848, 8.219], [4.898, 0.582, 10.222], [8.001, 0.54, 11.678], [1.689, 9.894, 7.034], [1.978, 3.761, 7.3], [10.36, 4.049, 11.266], [7.054, 6.844, 10.725], [3.549, 8.567, 5.754], [7.71, 10.076, 7.69], [1.97, 7.105, 12.899], [1.018, 5.135, 10.927], [2.926, 2.761, 8.169], [8.186, 3.61, 5.004], [1.425, 3.113, 5.915], [5.939, 8.761, 9.499], [10.356, 0.571, 15.687], [2.111, 4.832, 19.426], [7.211, 8.432, 10.429], [8.732, 2.222, 11.923], [6.556, 1.228, 12.22], [2.035, 9.166, 10.614], [9.304, 6.249, 5.261], [7.235, 2.443, 5.679], [7.643, 9.903, 6.08], [7.726, 0.898, 5.388], [8.806, 3.26, 9.396], [2.428, 4.408, 11.302], [0.268, 4.088, 5.344], [0.856, 7.983, 5.446], [8.907, 4.686, 23.755], [2.954, 6.375, 16.472], [2.363, 2.933, 23.379], [5.934, 9.774, 17.833], [8.905, 1.186, 23.751], [0.892, 9.934, 21.994], [10.278, 8.183, 22.28], [2.63, 1.165, 19.282], [5.605, 8.056, 20.153], [0.89, 2.935, 21.992], [7.134, 10.242, 16.214], [8.027, 8.483, 19.619], [7.741, 1.069, 19.712], [3.615, 9.941, 21.796], [8.584, 10.122, 17.66], [2.364, 9.934, 23.381], [2.364, 6.432, 23.375], [7.615, 6.433, 23.383], [8.841, 0.425, 15.098], [1.803, 8.051, 16.049], [5.03, 8.185, 22.277], [1.699, 10.099, 19.912], [3.658, 8.186, 23.747], [6.496, 9.937, 19.716], [7.2, 6.599, 20.022], [6.772, 6.151, 18.108], [7.611, 2.933, 23.38], [1.031, 1.388, 14.848], [6.448, 2.806, 19.695], [8.492, 4.992, 17.682], [1.215, 1.184, 23.807], [5.459, 6.475, 15.304], [3.658, 4.683, 23.745], [10.278, 1.184, 22.28], [9.444, 1.18, 18.697], [6.467, 8.187, 23.808], [6.14, 2.932, 21.989], [9.798, 3.302, 14.618], [6.093, 1.157, 15.537], [8.167, 3.199, 18.461], [2.93, 3.072, 18.793], [3.616, 6.435, 21.791], [6.874, 8.63, 15.099], [6.142, 6.435, 21.993], [5.025, 1.183, 22.28], [1.217, 4.686, 23.805], [2.726, 8.333, 19.324], [8.866, 9.934, 21.796], [7.613, 9.934, 23.379], [10.276, 4.684, 22.28], [8.908, 8.184, 23.753], [3.686, 5.221, 14.995], [1.217, 8.181, 23.806], [1.547, 6.762, 19.515], [9.564, 8.359, 18.325], [9.334, 10.452, 12.359], [0.761, 7.292, 17.74], [1.815, 4.27, 14.7], [9.163, 6.146, 19.143], [8.864, 6.434, 21.797], [0.892, 6.433, 21.986], [6.466, 4.684, 23.804], [2.264, 2.933, 16.941], [10.63, 1.178, 20.244], [5.029, 4.684, 22.275], [6.464, 1.183, 23.806], [3.611, 2.929, 21.792], [3.657, 1.185, 23.755], [4.86, 3.191, 18.564], [8.862, 2.937, 21.795], [10.85, 9.986, 18.47], [6.144, 9.935, 21.987], [7.291, 6.622, 15.363], [7.089, 2.874, 14.207], [8.644, 7.26, 16.512], [1.142, 7.57, 14.21], [3.394, 9.089, 15.774], [7.608, 4.859, 15.802], [4.727, 3.647, 14.787], [10.842, 9.533, 15.868], [4.712, 7.669, 17.723], [10.256, 1.735, 16.884], [6.373, 4.71, 20.344], [9.306, 8.672, 13.76], [10.689, 8.137, 20.197], [5.345, 1.106, 20.227], [4.818, 8.644, 13.598], [3.713, 1.376, 15.341], [11.133, 3.383, 15.73], [10.388, 4.505, 16.914], [7.894, 6.576, 13.755], [0.616, 1.619, 12.384]]}, "run_times": ["melt and quench of 2 cells with the learned potential PET-MAD, 64 runs (164 atoms): 2,013 to 4,847 s each on 4 vCPUs (AMD EPYC, Intel Xeon).", "r²SCAN relaxation, 128 runs (164 atoms): 104 to 1,006 s each on 16 vCPUs (AMD EPYC, Intel Xeon).", "HSE06 single point, 4 runs (164 atoms): 482 to 941 s each on 16 vCPUs (AMD EPYC, Intel Xeon)."]}